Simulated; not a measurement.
{"formula": "FeScIrO6", "space_group": "P-31c", "property": "lattice thermal conductivity", "of": {"temperature_K": 600}, "method": {"name": "the phonons' Boltzmann equation with three-phonon, four-phonon and isotope scattering but none by spins, and wave-like tunnelling between branches, on forces from r²SCAN+U", "program": "The DFT code, phono3py 4.13 and FourPhonon 1.3, with our own scripts for the force constants", "known_error": "In our test of r²SCAN near 300 K on 7 crystals with such strongly damped phonons, it was typically a factor of 1.4 from the measured value, and mostly too low. None of those was a metal or a magnet, or held hydrogen."}, "notes": ["The crystal is taken as perfectly ordered, and any mixing of its elements on one kind of site, as in a solid solution, would usually lower the conductivity, and greatly if their masses differ widely.", "The conductivity is a mean over directions, for the perfect lattice as it is at 0 K, whether or not that survives to this temperature.", "The force constants were fitted to the forces in 78 randomly displaced supercells, without the long-range forces of Born charges, for which the crystal's gap in r²SCAN+U is too narrow.", "The forces are those of the ferrimagnetic state that was calculated, at 0 K. Heat that the spins carry is left out, and so is their scattering of phonons. That scattering would lower the lattice's part, above all where the spins are disordered. In our test at 300 K, MnF₂, MnO and MnTe, and NiO and Fe₂O₃ with a U, came out at 0.7 to 1.4 times their measured conductivities, but Cr₂O₃ at 3.4 times.", "The strongest bonds set the cubic forces' share, which says little of a loosely held atom.", "The carriers' medians are weighted by the heat that each mode carries, and that of the free path needn't be the product of the other two. These medians follow whichever modes still carry the heat, so more scattering can raise them.", "Branches are counted from the lowest at each wavevector.", "The phonons' mesh has 405 wavevectors, and a listed mode's share of the heat is that of all its equivalent wavevectors together. The modes nearest Γ also stand for the longer waves that the mesh misses, so their shares, and those of the lowest frequencies, depend on the mesh.", "Tunnelling between branches is in the conductivity, and is left out of the shares of the heat and of the medians.", "The heat capacity and the diffusivity too are the vibrations' alone.", "Wavevectors q are in the reciprocal axes of the conventional cell.", "The values leave out spin–orbit coupling.", "The remaining notes are on the crystal's structure and ground state.", "The magnetic orders were compared without spin–orbit coupling, which is strong on Ir, and can change which is lowest.", "r²SCAN+U can choose the wrong magnetic order, or give one to a crystal that really has none."], "caution": "Some of these results are doubtful; see the notes after them.", "structure": {"cell": {"a": 5.09, "c": 8.705}, "sites": [["Fe", "2b", 0, 0, 0], ["Sc", "2c", "1/3", "2/3", 0.25], ["Ir", "2d", "2/3", "1/3", 0.25], ["O", "12i", 0.0224, 0.3476, 0.6263]], "relaxed_in": "r²SCAN+U (U = 2.5 eV on Fe)", "starting_structure": "a calculated one from the Alexandria database"}, "values": {"conductivity_W_per_m_K": 2.8, "conductivity_by_axis_W_per_m_K": {"a": 2.9, "b": 2.9, "c": 2.6}, "isotopically_pure_conductivity_W_per_m_K": 2.8, "conductivity_in_100_nm_grains_W_per_m_K": 2.3, "conductivity_by_axis_within_one_100_nm_grain_W_per_m_K": {"a": 2.4, "b": 2.4, "c": 2.1}, "frequency_below_which_heat_is_carried_in_100_nm_grains_cm-1": {"50%": 73, "90%": 296}, "percent_of_heat_by_the_lowest_three_branches_in_100_nm_grains": 66, "lattice_thermal_diffusivity_mm2_per_s": 0.79, "isochoric_heat_capacity_MJ_per_m3_K": 3.53, "heat_carriers": {"median_free_path_nm": 16, "median_speed_km_per_s": 3.2, "median_lifetime_ps": 4.6, "percent_of_heat_capacity_that_carries_half_the_heat": 0.54}, "frequency_below_which_heat_is_carried_cm-1": {"50%": 64, "90%": 257}, "percent_of_heat_by_frequency_cm-1": {"0 to 50": 25, "50 to 100": 48, "100 to 150": 10, "150 to 200": 2, "200 to 250": 3, "250 to 300": 3, "300 to 350": 2, "350 to 400": 1, "over 400": 5}, "percent_of_heat_by_branch": {"1": 26, "2": 21, "3": 25, "4": 3, "5": 3, "6": 1, "7 to 54": 20}, "modes_that_carry_the_most_heat": [{"branch": 3, "at": "q = (1/9, 0, 0)", "equivalent_wavevectors": 6, "frequency_cm-1": 57, "speed_km_per_s": 6.5, "lifetime_ps": 9.4, "percent_of_heat": 10.0}, {"branch": 1, "at": "q = (1/9, 0, 1/5)", "equivalent_wavevectors": 12, "frequency_cm-1": 36, "speed_km_per_s": 3.2, "lifetime_ps": 21, "percent_of_heat": 9.0}, {"branch": 3, "at": "q = (0, 0, 1/5)", "equivalent_wavevectors": 2, "frequency_cm-1": 42, "speed_km_per_s": 5.3, "lifetime_ps": 23, "percent_of_heat": 5.4}, {"branch": 3, "at": "q = (1/9, 0, 1/5)", "equivalent_wavevectors": 12, "frequency_cm-1": 73, "speed_km_per_s": 5.9, "lifetime_ps": 3.2, "percent_of_heat": 4.8}, {"branch": 2, "at": "q = (1/9, 0, 0)", "equivalent_wavevectors": 6, "frequency_cm-1": 34, "speed_km_per_s": 4.0, "lifetime_ps": 12, "percent_of_heat": 4.6}, {"branch": 2, "at": "q = (1/9, 0, 1/5)", "equivalent_wavevectors": 12, "frequency_cm-1": 41, "speed_km_per_s": 3.8, "lifetime_ps": 6.0, "percent_of_heat": 3.7}, {"branch": 1, "at": "q = (1/9, 1/9, 0)", "equivalent_wavevectors": 6, "frequency_cm-1": 52, "speed_km_per_s": 3.4, "lifetime_ps": 10, "percent_of_heat": 2.2}, {"branch": 2, "at": "q = (2/9, −1/9, 1/5)", "equivalent_wavevectors": 6, "frequency_cm-1": 63, "speed_km_per_s": 3.3, "lifetime_ps": 11, "percent_of_heat": 2.1}], "heat_capacity_weighted_anharmonic_linewidth_percent_of_frequency": 4.8, "cubic_forces_at_classical_thermal_displacements_percent_of_harmonic": 21, "four_phonon_percent_of_heat_carrying_phonons_scattering": 8, "tunnelling_percent_of_conductivity": 18}, "ground_state": {"method": "r²SCAN+U", "program": "dft", "energy_above_hull_meV_per_atom": 99, "magnetic_order": "ferrimagnetic"}, "notes_on_the_results": {"notes": ["The conductivity would be 8% higher without four-phonon scattering, and unchanged in the relaxation-time approximation.", "Our own correction for the longest sound waves, which phono3py's mesh samples poorly, gives 14% of the conductivity.", "The grains' walls are taken to scatter every phonon. The conductivity in grains includes 0.49 W/(m K) of tunnelling, which was calculated again with the walls' scattering added to the modes' widths. The values by axis within one grain include tunnelling.", "Tunnelling isn't calculated again for the mean values without four-phonon scattering and with one isotope of each element, but is held at 0.49 W/(m K).", "By the fitted force constants, the lowest optical mode at Γ is 104 cm⁻¹, moving the atoms mostly along c, with 63% of its kinetic energy on Ir and 29% on Sc; and the lowest mode of the waves that double the cell, at A, is 68 cm⁻¹, moving the atoms mostly perpendicular to c, with 52% of its kinetic energy on Ir, 22% on O, 14% on Fe and 12% on Sc. A mode can be low because its atoms are heavy, so these shares needn't show which atom is held most loosely.", "At 600 K its phonons are strongly damped. Heat then also shifts their frequencies, which is left out, and can change the value by a third or more.", "A separate calculation of its harmonic spectrum, by frozen waves, found no imaginary mode at its own wavevectors.", "The remaining notes are on the crystal's structure and ground state.", "The crystal has moments on Ir, which has no U, and in our tests on such compounds so narrow a gap in r²SCAN+U was typically a seventh of HSE06's."]}, "run_times": {"this_property": ["Drawing of randomly displaced supercells: 2 s on 4 vCPUs (AMD EPYC).", "r²SCAN+U single point, 82 runs (spin-polarised): from 41 s (54 atoms, 3×3×3 k-mesh) to 3.9 min (90 atoms, 48 k-points) on 16 vCPUs, summing to 2.0 h.", "phono3py and FourPhonon, phonon Boltzmann transport with three-phonon scattering and randomly sampled four-phonon processes, after a fit of force constants to given forces (18 atoms, 405 three-phonon q-points): 4.7 min on 16 vCPUs (AMD EPYC).", "Together these used 34 vCPU-hours."]}}